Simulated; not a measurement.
{"formula": "Hf4C2SbTe", "space_group": "P-6m2", "property": "electric field gradients and quadrupole couplings", "method": {"name": "r²SCAN", "program": "dft", "known_error": "In our tests on 74 crystals, 83 quadrupole couplings of various elements lay typically 10% from the measured ones, and within 25% four times in five, though small ones can be far off."}, "notes": ["The gradients are for atoms at rest. Vzz is the tensor's principal value of largest size. A coupling is the size of eQVzz/h, for the isotope's tabulated quadrupole moment Q (Stone, IAEA, INDC(NDS)-0833, 2021). A site's number counts its element's sites in the structure's order.", "Spin–orbit coupling is left out, which can move the gradients at and beside Hf, Sb and Te. In our tests it moved some heavy elements' by next to nothing, and Bi's in Bi₂Se₃ by over half."], "caution": "Some of these results are doubtful; see the notes after them.", "values": {"sites": {"Hf1": {"Vzz_1e21_V_per_m2": 8.18, "asymmetry": 0.0, "isotope": "177Hf", "quadrupole_coupling_size_MHz": 666, "highest_NQR_line_MHz": 143}, "Hf2": {"Vzz_1e21_V_per_m2": 5.51, "asymmetry": 0.0, "isotope": "177Hf", "quadrupole_coupling_size_MHz": 449, "highest_NQR_line_MHz": 96.3}, "C": {"Vzz_1e21_V_per_m2": 0.09, "asymmetry": 0.0}, "Sb": {"Vzz_1e21_V_per_m2": -13.0, "asymmetry": 0.0, "Vzz_axis": "along c", "isotope": "121Sb", "quadrupole_coupling_size_MHz": 171, "highest_NQR_line_MHz": 51.2}, "Te": {"Vzz_1e21_V_per_m2": 15.2, "asymmetry": 0.0}}}, "structure": {"cell": {"a": 3.478, "c": 13.331}, "sites": [["Hf", "2g", 0, 0, 0.3398], ["Hf", "2h", "1/3", "2/3", 0.164], ["C", "2i", "2/3", "1/3", 0.252], ["Sb", "1a", 0, 0, 0], ["Te", "1d", "1/3", "2/3", 0.5]], "relaxed_in": "r²SCAN", "starting_structure": "a calculated one from the Open Quantum Materials Database"}, "ground_state": {"method": "r²SCAN", "program": "dft", "energy_above_hull_meV_per_atom": 39, "magnetic_order": "none"}, "notes_on_the_results": {"notes": ["By Löwdin's projections, Sb's p orbital along the axis of Vzz holds 1.31 electrons, and the two across it 1.16 each on average. These counts move charge from anions to cations, so they compare only between sites with like neighbours, and to about 0.03 electron. In our tests an imbalance of under 0.2 electron followed the gradient poorly.", "At Hf1, Hf2, C and Te, a coarser mesh of k-points may change the gradient by up to a quarter, or by 0.04 × 10²¹ V/m² where it is small."]}, "run_times": {"this_property": ["r²SCAN single point with electric field gradients (8 atoms, 3,703 k-points): 30 s on 16 vCPUs (AMD EPYC).", "r²SCAN single point with electric field gradients (8 atoms, 1,620 k-points): 42 s on 4 vCPUs (AMD EPYC).", "r²SCAN single point (8 atoms, 784 k-points): 37 s on 4 vCPUs (AMD EPYC).", "Together these used 13 vCPU-minutes."]}}